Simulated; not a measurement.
{"material": "amorphous Ge₂₈Te₅₆Se₁₆", "family": "selector and phase-change alloys", "design": {"base": "Te", "second": "Se", "second_percent": 16, "third": "Ge", "third_percent": 28, "fourth": null, "fourth_percent": 0}, "nominal_atomic_percent": {"Ge": 28.0, "Se": 16.0, "Te": 56.0}, "method": "A learned potential (a NEP) cooled 6 melts of about 100 atoms (starting temperature 1200 K) at 0.7 K/ps, under 0.3 GPa, and another, PET-MAD, annealed them. r²SCAN+rVV10 then relaxed each glass's atoms and volume at 0 K. The melts were cooled under a load, which was chosen to bring six trial glasses near their measured densities. So fast a quench leaves more disorder than a real glass has, and the composition may really crystallise or unmix. VASP then calculated the cells in r²SCAN+rVV10 at one k-point, without spin. A cell counts as relaxed if no force is over 0.15 eV/Å. A learned potential proposes how the ions follow a strain or a field, and directions in which it slides are pinned. That can leave one cell's modulus a fifth too high. The moduli are Voigt's averages, an upper bound. Neighbours are counted within 0.4 Å of the sum of their covalent radii but not across four-membered rings, and their means are over the atoms. The mean bond length averages each kind of bond's median. The formation energy is from the elements' crystals and molecules, whose runs had their own cutoff and k-meshes, with no correction. The electrons' responses are plain r²SCAN's. The spectrum is of independent electrons on a finer mesh, with the empty bands raised by HSE06's shift. Tauc's line is fitted where α is 100,000 to 400,000 per cm. The index is at 1550 nm, from that spectrum alone. The index leaves out the defects' absorption, below the Tauc gap or under 0.25 eV in r²SCAN. A nearly gapless cell's index can be a fifth from the others'.", "check_against_measurements": {"summary": "Against measurements on chalcogenide films and glasses, this method's mean error, and its root-mean-square error in a change, were: density 3% low and 4% (32 cases, and 1 with no value); Young's modulus 14% low and 20% (32 cases); index 7% high and 11% (18 cases); dielectric constant κ 4% high and 24% (8 cases, and 2 with no value); Tauc gap 22% low and 29% (27 cases). Over amorphous materials of all sorts, they were 1% high and 2% for 50 bond lengths, and 1% high and 13% for 53 coordination numbers. Between like materials the Tauc gap did no better than predicting no change. There were too few cases to judge dielectric constant κ. No formation energy or thermal conductivity was compared.", "properties": {"density": {"bar": "met", "least_change_taken_as_resolved": "10%"}, "Young's modulus": {"bar": "missed, with an error in a change of 20%, against a bar of 13% and 44% for predicting no change", "least_change_taken_as_resolved": "22%"}, "refractive index": {"bar": "missed, with an error in a change of 11%, against a bar of 3.5% and 22% for predicting no change", "least_change_taken_as_resolved": "13%"}, "mean bond length": {"bar": "missed, with an error in a change of 2.7% among films, against a bar of 2% and 22% for predicting no change", "least_change_taken_as_resolved": "4%"}, "mean coordination number": {"bar": "missed, with an error in a change of 13% (15% among films), against a bar of 10% and 69% for predicting no change", "least_change_taken_as_resolved": "17%"}}, "failed": {"Tauc gap, between like materials": "an error in a change of 29%, against a bar of 9% and 24% for predicting no change"}}, "remarks": ["Tauc's line is fitted to the cells' mean r²SCAN spectrum of independent electrons, raised by that much, where α is 100,000 to 400,000 cm⁻¹."], "density_g_per_cm3": {"mean": 5.125, "standard_error": 0.021, "cells": 6}, "youngs_modulus_gpa": {"mean": 19.627, "standard_error": 0.546, "cells": 6}, "refractive_index": {"mean": 3.778, "standard_error": 0.083, "cells": 4}, "static_dielectric_constant": {"mean": 18.237, "standard_error": 1.847, "cells": 3}, "tauc_gap_ev": {"mean": 0.734, "standard_error": 0.02, "cells": 4}, "mean_coordination": {"mean": 2.637, "standard_error": 0.014, "cells": 6}, "mean_bond_length_angstrom": {"mean": 2.613, "standard_error": 0.008, "cells": 6}, "formation_energy_ev_per_atom": {"mean": 0.003, "standard_error": 0.005, "cells": 6}, "reuss_lower_bound_on_youngs_modulus_gpa": 17.399, "neighbours": {"Ge": {"Ge": {"number": 0.226, "median_distance_angstrom": 2.529}, "Se": {"number": 1.083, "median_distance_angstrom": 2.393}, "Te": {"number": 2.506, "median_distance_angstrom": 2.628}}, "Se": {"Ge": {"number": 1.896, "median_distance_angstrom": 2.393}, "Te": {"number": 0.135, "median_distance_angstrom": 2.718}}, "Te": {"Ge": {"number": 1.253, "median_distance_angstrom": 2.628}, "Se": {"number": 0.039, "median_distance_angstrom": 2.718}, "Te": {"number": 0.929, "median_distance_angstrom": 2.833}}}, "spectrum": {"note": "Near and below the gap it includes the defect states that so fast a quench leaves.", "photon_energy_ev": [0.2, 0.7, 1.2, 1.7, 2.2, 2.7, 3.2, 3.7], "epsilon_2": [0.0, 0.099, 4.103, 9.498, 11.533, 11.859, 11.032, 9.827]}, "notes_on_the_results": {"remarks": ["Cell 1 gave no response to a field. Its ε∞ was very uneven or far too large, as a level in the gap can make it, and is left out.", "HSE06's highest filled and lowest empty levels at Γ, which may be a defect's, lie 0.77, 0.88, 1.07, 1.01 eV apart in the cells. It puts the six levels on each side of the gap 0.37 eV further apart, on average, than r²SCAN does.", "The cells' own indices are 3.925, 3.914, 3.624, 3.641, and those cells' mean density is 5.108 g/cm³.", "These cells' mean spectrum absorbs at the index's wavelength (α is about 4,000 cm⁻¹), so that figure is the real part."]}, "run_times": ["melt and quench on a learned NEP in LAMMPS, and an anneal on PET-MAD-S 1.6, 6 runs (100 atoms): 673 to 742 s each on 4 vCPUs (Intel Xeon).", "r²SCAN+rVV10 relaxation in VASP, 6 runs (100 atoms): 939 to 1,216 s each on 16 vCPUs (AMD EPYC, Intel Xeon).", "r²SCAN response to a field in VASP, 4 runs (100 atoms): 1,127 to 3,684 s each on 16 vCPUs (AMD EPYC, Intel Xeon).", "r²SCAN+rVV10 force constants in VASP, 4 runs (100 atoms): 676 to 1,072 s each on 16 vCPUs (AMD EPYC).", "r²SCAN+rVV10 elastic constants in VASP, 6 runs (100 atoms): 719 to 1,774 s each on 16 vCPUs (AMD EPYC, Intel Xeon).", "HSE06 levels in VASP, 4 runs (100 atoms): 171 to 262 s each on 16 vCPUs (AMD EPYC, Intel Xeon).", "r²SCAN optical spectrum in VASP, 4 runs (100 atoms): 583 to 949 s each on 16 vCPUs (AMD EPYC, Intel Xeon)."]}